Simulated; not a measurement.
{"formula": "ZrPd2Pt8", "space_group": "C2/m", "property": "relaxed structure and formation energy", "method": {"name": "r²SCAN", "program": "our DFT code", "known_error": "On alloys and other crystals with few anions or none in our tests, it missed measured formation enthalpies by 0.05 eV per atom and volumes by 1.5% on average. Its competing phases and elements may have used any of our builds. Put on one zero, their energies agreed within 0.13 meV per atom in nine of ten, but about one magnetic run in fifty ended in another state."}, "notes": ["A learned potential took the relaxation's first steps, and DFT finished it. No distortion of lower symmetry was looked for, except any that an order of spins or orbitals brings, so the crystal may be unstable against one.", "The values with spin–orbit coupling rest on a further run, with no atom moved. All the others leave it out. In our tests on six compounds, our DFT code and VASP differed by 0.01 eV per atom on average in the coupling's effect on the formation energy.", "The hull is built from a list of measured and predicted phases of these elements, in the same method. Most of those were relaxed by a learned potential and then loosely by DFT, which in a few left the potential's cell as it was.", "In our tests the cohesive energies of 22 transition metals missed by 0.4 eV per atom on average, and a compound carries its elements' errors in proportion.", "The states at the Fermi level are averaged over about 0.1 eV.", "A label such as Pt1 counts that element's sites, in the structure's order.", "The formation energy is relative to ω-Zr (lower in r²SCAN than its usual form), fcc Pd (ferromagnetic in r²SCAN, unlike the real metal; the moments lower that metal by about 10 meV per Pd atom) and fcc Pt.", "Our list of phases has no other structure of this formula, so none was compared."], "values": {"formation_energy_eV_per_atom": -0.431, "energy_above_hull_meV_per_atom": 18, "cohesive_energy_eV_per_atom": 5.82, "band_gap_eV": 0.0, "states_at_fermi_level_per_eV_per_atom": 1.14, "unenhanced_sommerfeld_coefficient_mJ_per_K2_per_mol_of_atoms": 2.69, "density_g_per_cm3": 18.01, "volume_Å3_per_atom": 15.63, "magnetic_order": "none", "formation_energy_with_spin_orbit_eV_per_atom": -0.414, "band_gap_with_spin_orbit_eV": 0.0, "states_at_fermi_level_with_spin_orbit_per_eV_per_atom": 1.1, "dimensions_of_bonding": 3, "is_polar": false, "nearest_neighbours_Å": {"Pd–Pt": 2.76, "Pt–Pt": 2.76, "Zr–Pt": 2.76}, "neighbours": {"Zr": "12 Pt at 2.76 to 2.82 Å [cuboctahedron]", "Pd": "10 Pt at 2.76 to 2.85 Å and 2 Pd at 2.80 Å [cuboctahedron]", "Pt1": "1 Zr at 2.76 Å, 8 Pt at 2.76 to 2.91 Å and 3 Pd (2 at 2.78 and 1 at 2.82 Å) [cuboctahedron]", "Pt2": "8 Pt at 2.78 to 2.91 Å, 1 Zr at 2.81 Å and 3 Pd (2 at 2.82 and 1 at 2.83 Å) [cuboctahedron]", "Pt3": "7 Pt at 2.76 to 2.83 Å, 2 Zr at 2.78 Å and 3 Pd (1 at 2.81 and 2 at 2.85 Å) [cuboctahedron]", "Pt4": "1 Pd at 2.76 Å, 9 Pt at 2.79 to 2.83 Å and 2 Zr at 2.82 Å [cuboctahedron]"}, "shortest_distances_of_other_pairs_Å": {"Zr–Zr": 3.93}, "lowest_mixture_of_other_formulas": [{"formula": "ZrPt8", "space_group": "I4/mmm", "share_of_atoms": 0.584, "formation_energy_eV_per_atom": -0.544, "structure_is_from": "the Materials Project"}, {"formula": "Pd5Pt3", "space_group": "R-3m", "share_of_atoms": 0.208, "formation_energy_eV_per_atom": -0.035, "structure_is_from": "Alexandria"}, {"formula": "ZrPd2Pt5", "space_group": "I4/mmm", "share_of_atoms": 0.208, "formation_energy_eV_per_atom": -0.593, "structure_is_by_analogy": true}], "energy_above_that_mixture_meV_per_atom": 18}, "structure": {"cell": {"a": 14.361, "b": 3.934, "c": 6.31, "beta": 105.3}, "sites": [["Zr", "2a", 0, 0, 0], ["Pd", "4i", 0.276, 0, 0.3683], ["Pt", "4i", 0.0908, 0, 0.4439], ["Pt", "4i", 0.1823, 0, 0.9134], ["Pt", "4i", 0.365, 0, 0.8212], ["Pt", "4i", 0.4533, 0, 0.2757]], "relaxed_in": "r²SCAN", "before_relaxation": {"source": "a calculated one from the Alexandria database", "space_group": "C2/m", "cell": {"a": 14.465, "b": 3.974, "c": 6.35, "beta": 105.23}, "sites": [["Zr", "2a", 0, 0, 0], ["Pd", "4i", 0.2757, 0, 0.3682], ["Pt", "4i", 0.0908, 0, 0.4455], ["Pt", "4i", 0.1823, 0, 0.9126], ["Pt", "4i", 0.3651, 0, 0.8216], ["Pt", "4i", 0.4535, 0, 0.2752]]}}, "notes_on_the_results": {"notes": ["No lower state came from starting with parallel or opposed spins."]}, "run_times": {"relaxation_and_ground_state": ["The learned potential PET-MAD, first guess at the structure, which DFT may not use (11 atoms): 19 s on 4 vCPUs (AMD EPYC).", "Our DFT code, r²SCAN single point, 2 runs (11 atoms): 20 s (200 k-points, light settings) and 21 s (72 k-points, spin-polarised) on 4 vCPUs (AMD EPYC).", "Our DFT code, r²SCAN single point, 20 runs (11 atoms): from 8 s (200 k-points, spin-polarised, light settings) to 23 s (600 k-points) on 16 vCPUs, summing to 4.3 min.", "Our DFT code, r²SCAN relaxation, 2 runs (11 atoms): 13 s (225 k-points, 5 steps) and 23 s (600 k-points, 4 steps) on 16 vCPUs (AMD EPYC).", "Our DFT code, r²SCAN single point with band energies (11 atoms, 280 k-points, bands at 398 k-points): 22 s on 16 vCPUs (AMD EPYC).", "Our DFT code, r²SCAN single point with density of states (11 atoms, 135 k-points, 1,080-point k-mesh for the density of states): 14 s on 16 vCPUs (AMD EPYC).", "Our DFT code, r²SCAN+SOC single point with density of states (11 atoms, 135 k-points, 1,080-point k-mesh for the density of states): 58 s on 16 vCPUs (AMD EPYC).", "Together these used 1.8 vCPU-hours."]}}